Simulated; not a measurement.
{"formula": "TlUO2(HSeO3)(SeO3)", "space_group": "P2_1/c", "property": "relaxed structure and formation energy", "method": {"name": "r²SCAN", "program": "dft", "known_error": "On compounds of Pa to Cm in our tests, with or without rVV10, it missed over 50 measured formation enthalpies by 0.07 to 0.08 eV per atom and 147 volumes by 2.2% on average. Its competing phases and elements may have used any of our builds. Put on one zero, their energies agreed within 0.13 meV per atom in nine of ten, but about one magnetic run in fifty ended in another state."}, "notes": ["The values with spin–orbit coupling rest on a further run, with no atom moved. All the others leave it out. With Pa to Cm we haven't tested the coupling's effect on the formation energy against measurement, and it can differ much between functionals and between programs.", "The hull is built from a list of measured and predicted phases of these elements, in the same method. Most of those were relaxed by a learned potential and then loosely by DFT, which in a few left the potential's cell as it was.", "In our tests the cohesive energies of Th to Cm missed by up to 1 eV per atom.", "Without spin–orbit coupling, which lowers free atoms of Tl, Pb, Bi and Po, the cohesive energy is too high.", "A label such as Se1 counts that element's sites, in the structure's order.", "Our list of phases has no other structure of this formula, so none was compared.", "Uranium has no stable isotope, so this crystal is radioactive.", "Where empty 5f levels set the gap, that in r²SCAN can be far narrower than a hybrid functional's, and we haven't tested it against measurement.", "With spin–orbit coupling a gap in r²SCAN is usually too narrow, so it needn't be nearer the real one than the gap without."], "caution": "Some of these results are doubtful; see the notes after them.", "structure": {"cell": {"a": 8.458, "b": 10.281, "c": 12.395, "beta": 126.98}, "sites": [["Tl", "4e", 0.232, 0.0559, 0.453], ["U", "4e", 0.3098, 0.7106, 0.6849], ["H", "4e", 0.0866, 0.1502, 0.8278], ["Se", "4e", 0.2115, 0.1222, 0.0961], ["Se", "4e", 0.3069, 0.03, 0.8164], ["O", "4e", 0.0479, 0.1996, 0.9457], ["O", "4e", 0.1032, 0.1355, 0.756], ["O", "4e", 0.1763, 0.5974, 0.215], ["O", "4e", 0.2089, 0.5313, 0.5419], ["O", "4e", 0.3098, 0.6093, 0.8032], ["O", "4e", 0.3217, 0.6967, 0.0673], ["O", "4e", 0.3851, 0.1025, 0.7346], ["O", "4e", 0.4268, 0.1752, 0.1279]], "relaxed_in": "r²SCAN", "before_relaxation": {"source": "a calculated one from the Materials Project", "space_group": "P2_1/c", "cell": {"a": 8.563, "b": 10.403, "c": 12.742, "beta": 127.14}, "sites": [["Tl", "4e", 0.2332, 0.0517, 0.454], ["U", "4e", 0.3103, 0.7093, 0.6845], ["H", "4e", 0.0903, 0.1455, 0.8312], ["Se", "4e", 0.2097, 0.1221, 0.0948], ["Se", "4e", 0.308, 0.0265, 0.8147], ["O", "4e", 0.0492, 0.1969, 0.9436], ["O", "4e", 0.1036, 0.1313, 0.7587], ["O", "4e", 0.1751, 0.5991, 0.2105], ["O", "4e", 0.2122, 0.5333, 0.545], ["O", "4e", 0.311, 0.6066, 0.8016], ["O", "4e", 0.3199, 0.6982, 0.0667], ["O", "4e", 0.3858, 0.1046, 0.7359], ["O", "4e", 0.4304, 0.175, 0.1329]]}}, "values": {"formation_energy_eV_per_atom": -1.65, "energy_above_hull_meV_per_atom": 0, "cohesive_energy_eV_per_atom": 4.55, "band_gap_eV": 2.42, "gap_is_direct": true, "least_direct_gap_eV": 2.42, "density_g_per_cm3": 5.63, "volume_Å3_per_atom": 16.56, "magnetic_order": "none", "formation_energy_with_spin_orbit_eV_per_atom": -1.642, "band_gap_with_spin_orbit_eV": 2.17, "least_direct_gap_with_spin_orbit_eV": 2.17, "dimensions_of_bonding": 3, "is_polar": false, "nearest_neighbours_Å": {"H–O": 0.99, "Se–O": 1.68, "U–O": 1.79, "Tl–O": 2.79}, "neighbours": {"Tl": "8 O at 2.79 to 3.28 Å [1 more O at 3.74 Å]", "U": "7 O (2 at 1.79 to 1.80 and 5 at 2.33 to 2.43 Å, the nearest two 176° apart) [distorted UO₇ pentagonal bipyramid]", "H": "1 O at 0.99 Å, facing 1 O at 1.75 Å (O–H···O 172°)", "Se1 and Se2": "3 O at 1.68 to 1.78 Å [SeO₃ trigonal pyramid]", "O1, O3 and O7": "1 Se at 1.68 to 1.71 Å, 1 U at 2.41 to 2.43 Å and 1 Tl at 2.79 to 2.94 Å", "O2": "1 H at 0.99 Å, 1 Se at 1.78 Å and 1 Tl at 3.13 Å (Se–O–Tl 98°)", "O4": "1 Se at 1.71 Å and 1 U at 2.33 Å", "O5": "1 U at 1.80 Å and 2 Tl at 2.87 and 3.22 Å", "O6": "1 U at 1.79 Å and 1 Tl at 2.83 Å", "O8": "1 Se at 1.70 Å, 1 U at 2.35 Å and 1 Tl at 3.28 Å"}, "lowest_mixture_of_other_formulas": [{"formula": "UO2(SeO3)", "space_group": "P2_1/m", "share_of_atoms": 0.538, "formation_energy_eV_per_atom": -2.212, "structure_is_from": "the Materials Project"}, {"formula": "Tl(H2SeO3)(HSeO3)", "space_group": "P2_12_12_1", "share_of_atoms": 0.308, "formation_energy_eV_per_atom": -0.907, "structure_is_by_analogy": true}, {"formula": "Tl2SeO3", "space_group": "P2_1/c", "share_of_atoms": 0.154, "formation_energy_eV_per_atom": -0.916, "structure_is_from": "OQMD"}], "energy_above_that_mixture_meV_per_atom": -39}, "measured": ["Measured at an unlisted temperature: a = 8.364 Å, b = 10.346 Å, c = 12.077 Å and β = 126.12° (Inorganic Chemistry, 2002; COD 4317666). The relaxed volume is 2.0% larger. In the measured cell, the relaxed fractional coordinates put every atom within 0.14 Å of its measured place."], "notes_on_the_results": {"notes": ["DFT reaches this structure both by itself and after a learned potential has taken the relaxation's first steps. No distortion of lower symmetry was looked for, except any that an order of spins or orbitals brings, so the crystal may be unstable against one.", "Through its 8 O, Tl shares a face with 1 U, edges with 1 Tl, 1 U and 2 Se, and corners with 2 U and 1 Se. Through its 7 O, U shares a face with 1 Tl, an edge with 1 Tl, and corners with 2 Tl and 5 Se. Through its 3 O, Se1 shares an edge with 1 Tl, and corners with 3 U. Through its 3 O, Se2 shares an edge with 1 Tl, and corners with 1 Tl and 2 U.", "The formation energy is relative to hcp Tl, α-U, H₂ molecules, trigonal Se and O₂ molecules.", "The relaxed crystal is itself among the listed phases, one from the Materials Project, and the Materials Project or the COD lists a sample in its space group.", "No moments survive from a start with parallel spins.", "The band gap is direct, at a point near k = (0.2, 0.17, −0.56). The conduction bands are as low at the zone-boundary point k = (0.5, 0, 0), to within 0.01 eV. Here k is in the reciprocal axes of the conventional cell.", "Its band edges weren't searched for again with spin–orbit coupling, so its gap with that may be too wide."]}, "run_times": {"relaxation_and_ground_state": ["The learned potential PET-OMat, first guess at the structure, which DFT may not use (52 atoms): 14 s on 4 vCPUs (AMD EPYC).", "r²SCAN single point, 2 runs (52 atoms, 12 k-points, spin-polarised): 22 to 29 s each on 16 vCPUs (Intel Xeon).", "r²SCAN single point (52 atoms, 8 k-points): 54 s on 4 vCPUs (Intel Xeon).", "r²SCAN relaxation, 4 runs (52 atoms): from 1.9 min (54 k-points, 2 steps) to 6.0 min (12 k-points, 14 steps) on 16 vCPUs (Intel Xeon), summing to 12 min.", "r²SCAN single point with band energies, 2 runs (52 atoms, 12 k-points): 39 s (bands at 32 k-points) and 51 s (bands at 56 k-points) on 16 vCPUs (Intel Xeon).", "r²SCAN+SOC single point with band energies (52 atoms, 8 k-points, bands at 13 k-points): 73 s on 16 vCPUs (Intel Xeon).", "Together these used 4.3 vCPU-hours."]}}